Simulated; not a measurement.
{"formula": "Sr8AuGa2", "space_group": "Cm", "property": "orbital make-up of the electronic states", "method": {"name": "r²SCAN, with Löwdin's projections of the states", "program": "our DFT code", "known_error": "In our tests on 61 crystals, our DFT code and VASP agreed within 0.05 eV on a centre and 1 point on a share nine times in ten, but another choice of orbitals often changes a share by 10 to 60% of itself, and typically moves a centre by 0.1 eV, or by 0.3 for an early metal's d and 0.7 for a metal's p."}, "notes": ["Our DFT code projects the states on free atoms' orbitals, made orthogonal by Löwdin's method, and our own script averages over energy, so counts and shares are approximate.", "A shell's centre is the mean energy of the middle 80% of its filled states, over all its element's atoms, and its marks are the means around their 10% and 90% points. Its count includes its share of the bonds, so a formally empty shell has one too.", "Energies are from the Fermi level, and states are counted down to −12 eV, or −17 for Ga 4s and Ga 4p. A shell may have gaps between its marks, so its centre is a mean and needn't be a level. Weight in a distant band can pull a mark far out, and the centre too.", "Densities of states are of both spins, and are converged to about 5%, except beside narrow peaks and in dips. Those at the Fermi level are averaged over about 0.1 eV, so beside a steep edge they take in its tail.", "The rest of the states lies in shells that aren't named, such as most elements' outer s, or in no orbital, as between the atoms. Most metals' empty p shells aren't projected on, so their neighbours' counts and shares take in part of that weight.", "The empty d shell of Sr is projected on for the shares, and not for the counts.", "The d shell of Sr is wide enough to take in part of the neighbours' states, so its weight at the Fermi level can be too high.", "These states are calculated without spin–orbit coupling, which would split Au 5d.", "The remaining notes are on the crystal's structure and ground state.", "r²SCAN can give a metal moments that are too large, or that the real one lacks, and can choose the wrong order."], "structure": {"cell": {"a": 9.851, "b": 14.139, "c": 7.039, "beta": 109.53}, "sites": [["Sr", "2a", 0, 0, 0], ["Sr", "2a", 0.2774, 0, 0.5873], ["Sr", "4b", 0.1317, 0.3048, 0.7703], ["Sr", "4b", 0.3466, 0.3678, 0.3863], ["Sr", "4b", 0.4281, 0.1368, 0.1617], ["Au", "2a", 0.6453, 0, 0.0144], ["Ga", "4b", 0.1465, 0.1849, 0.3041]], "relaxed_in": "r²SCAN", "starting_structure": "a calculated one from the Alexandria database"}, "values": {"filled_shells": {"Au 5d": {"electrons_per_atom": 9.9, "centre_eV": -4.6, "lower_mark_eV": -4.7, "upper_mark_eV": -4.5}, "Ga 4s": {"electrons_per_atom": 1.7, "centre_eV": -5.63, "lower_mark_eV": -6.0, "upper_mark_eV": -3.4}, "Ga 4p": {"electrons_per_atom": 3.5, "centre_eV": -0.9, "lower_mark_eV": -1.9, "upper_mark_eV": -0.2}}, "states_at_the_fermi_level_per_eV_per_atom": 0.62, "mean_states_per_eV_per_atom_in_ranges_from_the_fermi_level": {"−1.5 to 0 eV": 0.69, "−0.3 to 0 eV": 0.93, "0 to 0.3 eV": 0.7, "0 to 1.5 eV": 1.02}, "shares_at_the_fermi_level_percent": {"Sr 4d": 58, "Ga 4p": 24, "Ga 4s": 1, "the rest": 17}, "states_at_the_fermi_level_per_eV_per_atom_of_its_element": {"Sr 4d": 0.49, "Au 5d": 0.023, "Ga 4s": 0.017, "Ga 4p": 0.83}}, "ground_state": {"method": "r²SCAN", "program": "our DFT code", "energy_above_hull_meV_per_atom": 90, "magnetic_order": "ferromagnetic"}, "notes_on_the_results": {"notes": ["Within 1.5 eV of the Fermi level the density of states, per eV and atom and averaged over about 0.1 eV, is highest (1.29) at +0.75 eV. Within 1.5 eV of the Fermi level it is lowest (0.38) at −1.40 eV."]}, "run_times": {"this_property": ["Our DFT code, r²SCAN single point with density of states, 2 runs (11 atoms, 150 k-points, 810-point k-mesh for the density of states, spin-polarised): 21 to 33 min each on 16 vCPUs (Intel Xeon).", "Of these, the runs added for the analysis of the shells (methods run: r²SCAN) used 8.7 vCPU-hours.", "Of these, the runs added for the analysis of the Fermi level (methods run: r²SCAN) used 5.5 vCPU-hours.", "A calculation may also rest on runs that weren't added for it."]}}